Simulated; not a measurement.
{"formula": "CaAgUSe4", "space_group": "Imma", "property": "magnetic ground state among collinear orders", "method": {"name": "r²SCAN+rVV10", "program": "dft", "known_error": "On compounds of Ce, Yb and the actinides in our tests, it told rightly whether a magnet has a net moment or is an antiferromagnet in 29 of 41, and gave moments to 30 of 43 that have no magnetic order. Its competing phases and elements may have used any of our builds. Put on one zero, their energies agreed within 0.13 meV per atom in nine of ten, but about one magnetic run in fifty ended in another state."}, "notes": ["The moments are spins alone, and a site's is that within a sphere whose radius is about 0.4 of its atom's shortest bond.", "A label such as Se1 counts that element's sites, in the structure's order.", "The values with spin–orbit coupling rest on a further run, with no atom moved and the spins started along c. All the others leave it out. A small change in an actinide's spin doesn't show that the coupling matters little.", "A partly filled 5f shell has several states in r²SCAN, and a calculation can end in one that is up to 0.1 eV per atom above the lowest, with another gap and another ranking of the magnetic orders.", "The moments on uranium are the spins alone, without the orbital moment, which opposes the spin and is usually as large or larger. The real moments on uranium, and their order, may be quite different, or they may vanish.", "r²SCAN puts the filled 5f levels of uranium too high and the empty ones too low, so the real gap may be much wider than r²SCAN's.", "With spin–orbit coupling a gap in r²SCAN+rVV10 is usually too narrow, so it needn't be nearer the real one than the gap without."], "caution": "Some of these results are doubtful; see the notes after them.", "values": {"magnetic_order": "antiferromagnetic", "kind_of_order_is_decided_in_this_method": true, "net_moment_μB_per_formula_unit": 0.0, "site_moments_μB": {"U": [1.37, -1.37], "Se1": [0.06, -0.06]}, "with_spin_orbit": {"sizes_of_spin_moments_μB": {"U": 1.24}}, "without_it_on_the_same_k_points": {"sizes_of_spin_moments_μB": {"U": 1.37}}, "list_of_orders": [{"order": "the ground state's order (spins opposed in all of the U–U pairs at 4.20 Å and none at 7.09 Å)", "energy_meV_per_magnetic_atom": -16.9}, {"order": "spins opposed in all of the U–U pairs at 4.20 Å and half at 7.09 Å", "energy_meV_per_magnetic_atom": -14.0}, {"order": "spins opposed in half of the U–U pairs at 4.20 Å and half at 7.09 Å", "energy_meV_per_magnetic_atom": -10.3}, {"order": "spins opposed in all of the U–U pairs at 4.20 Å and all at 7.09 Å", "energy_meV_per_magnetic_atom": -9.3}, {"order": "parallel spins", "energy_meV_per_magnetic_atom": 0}]}, "structure": {"cell": {"a": 8.116, "b": 8.406, "c": 11.619}, "sites": [["Ag", "4e", 0, 0.25, 0.6373], ["Ca", "4c", 0.25, 0.25, 0.25], ["U", "4a", 0, 0, 0], ["Se", "8h", 0, 0.0046, 0.2314], ["Se", "8i", 0.2294, 0.25, 0.9968]], "relaxed_in": "r²SCAN+rVV10", "starting_structure": "a calculated one from the Alexandria database"}, "ground_state": {"method": "r²SCAN+rVV10", "program": "dft", "energy_above_hull_meV_per_atom": 72}, "notes_on_the_results": {"notes": ["By their coarse meshes of k-points, the list's energies can be several meV off.", "Spins are opposed in all of the U–U pairs at 4.20 Å. The spins form alternating (010) layers, 4.2 Å apart.", "This is the lowest state found from eight collinear starts. The list's distances and energies, per U, are from rougher runs with fewer k-points, on the structure relaxed from parallel spins. With the full k-points, and relaxed only where that promised a gain, this state lies 16.9 meV per U below parallel spins. Relaxing this order promised next to no gain, so its structure is the one to which the parallel start relaxed. The list leaves out further states, from −6.0 up.", "The ground state's band edges weren't searched for again with spin–orbit coupling, so its gap with that may be too wide."]}}